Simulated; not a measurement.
{"formula": "K2Ni(CO3)2", "space_group": "R-3m", "property": "magnetic ordering temperature, exchange couplings and magnons", "method": {"name": "r²SCAN+U (U = 2.4 eV on Ni) fit to collinear orders' energies, with a classical Monte Carlo", "program": "The DFT code and UppASD 6.0.2", "known_error": "On oxides and fluorides with a U it was mostly too low, and came within a quarter of the measured ordering temperature for 7 of 9 in our first test but only 1 of 11 in a second, where it gave 0.1 to 2 times the measured one, and it was far too high for a ferromagnetic iodide."}, "notes": ["These values belong to the calculated collinear order, which may well not be the real one, and another order would have others.", "The couplings are from the energies of collinear orders, with the relaxed crystal held. 6 runs were made, in cells of up to 22 atoms. The k-meshes have 36 to 49 points.", "They are fitted to E = −Σ J e·e over pairs of unit vectors, so a positive J favours parallel spins. There are 3 couplings, out to 8.2 Å, which take in those of longer bonds. They have as many terms as there are energies, so nothing tests the fit.", "The model leaves out anisotropy, which can hold a collinear order against a small gain.", "The Curie–Weiss temperature is much rougher than an ordering temperature, and can have the wrong sign where couplings compete.", "A coupling's neighbours are the number of such pairs that an atom of its first site has, on average.", "With the same couplings, quantum spins S would have mean-field and Curie–Weiss temperatures (S + 1)/S times as large as these classical ones.", "With a U the couplings and magnons may still be too strong. Classical spins order too low, which can hide that in the temperature.", "The remaining notes are on the crystal's structure and ground state.", "In our tests on oxides of divalent Mn or Ni, the gap in r²SCAN with a U was mostly too narrow, by up to 1.8 eV.", "r²SCAN+U can choose the wrong magnetic order, or give one to a crystal that really has none."], "caution": "Some of these results are doubtful; see the notes after them.", "values": {"neel_temperature_K": null, "mean_field_temperature_K": null, "curie_weiss_temperature_K": -57, "model_keeps_the_order": false, "magnon_bandwidth_meV": null, "mean_spins_with_what_they_induce_μB": {"Ni": 2.0}, "chief_couplings": [{"pair": "Ni–Ni", "distance_Å": 5.13, "neighbours": 6, "spins": "67% opposed", "J_meV": -2.43}, {"pair": "Ni–Ni", "distance_Å": 6.44, "neighbours": 6, "spins": "67% opposed", "J_meV": -0.01}, {"pair": "Ni–Ni", "distance_Å": 8.24, "neighbours": 6, "spins": "parallel", "J_meV": 0.0}]}, "structure": {"cell": {"a": 5.134, "c": 17.15}, "sites": [["K", "6c", 0, 0, 0.21], ["Ni", "3a", 0, 0, 0], ["C", "6c", 0, 0, 0.4034], ["O", "18h", 0.1449, 0.8551, 0.5942]], "relaxed_in": "r²SCAN+U (U = 2.4 eV on Ni)", "starting_structure": "a calculated one from the Alexandria database"}, "ground_state": {"method": "r²SCAN+U", "program": "dft", "energy_above_hull_meV_per_atom": 24, "magnetic_order": "antiferromagnetic"}, "notes_on_the_results": {"notes": ["All of one atom's couplings add up to: Ni +4.89 meV. In such a sum each counts as positive where it favours this order. In the model, parallel spins lie 9.8 meV per spin above this order, with the structure held.", "Cooled in UppASD, the model ends in a spiral or canted state, 1.2 meV per spin below this order. That gain is 32.9% of the cooled state's energy. In that state the Ni–Ni pairs at 5.13 Å that are parallel in this order have a mean cosine of −0.50, and the Ni–Ni pairs at 5.13 Å that are opposed in this order have a mean cosine of −0.50.", "In a classical Monte Carlo (UppASD) the cooled state orders at 8.7 K, against 28 K in mean field. Since that state isn't the collinear order that was calculated, neither of its temperatures is given as a value. In one direction its order has next to no stiffness, since its layers or chains are hardly coupled or since couplings cancel, and a lone layer or chain of such spins never quite orders. So the Monte Carlo's figure is only an estimate: the temperature at which the order spreads across the finite sample that was simulated, or across one of its layers. Whether and where the real crystal orders would depend on its anisotropy and on quantum fluctuations, which are left out."]}, "run_times": {"this_property": ["r²SCAN+U single point, 6 runs (22 atoms, spin-polarised): from 10 s (49 k-points) to 25 s (36 k-points) on 4 vCPUs (Intel Xeon), summing to 95 s.", "UppASD, classical Heisenberg Monte Carlo temperature scan with the model's ground state (2 spins and 18 couplings per cell, supercells of some thousands of spins): 58 s on 16 vCPUs (AMD EPYC).", "Together these used 22 vCPU-minutes."]}}